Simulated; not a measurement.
{"formula": "BaCuSi2O6", "space_group": "I4_1/acd", "property": "relaxed structure and formation energy", "method": {"name": "r²SCAN", "program": "dft", "known_error": "On oxides and halides in our tests, it missed measured formation enthalpies by 0.07 eV per atom and volumes by 1% on average. Its competing phases and elements may have used any of our builds. Put on one zero, their energies agreed within 0.13 meV per atom in nine of ten, but about one magnetic run in fifty ended in another state."}, "notes": ["A learned potential took the relaxation's first steps, and DFT finished it. No distortion of lower symmetry was looked for, except any that an order of spins or orbitals brings, so the crystal may be unstable against one.", "The hull is built from a list of measured and predicted phases of these elements, in the same method. Most of those were relaxed by a learned potential and then loosely by DFT, which in a few left the potential's cell as it was.", "In our tests the cohesive energies of 22 transition metals missed by 0.4 eV per atom on average, and a compound carries its elements' errors in proportion.", "A label such as O1 counts that element's sites, in the structure's order.", "The formation energy is relative to bcc Ba, fcc Cu, diamond Si and O₂ molecules.", "r²SCAN can choose the wrong magnetic order, or give one to a crystal that really has none."], "caution": "Some of these results are doubtful; see the notes after them.", "values": {"formation_energy_eV_per_atom": -2.695, "energy_above_hull_meV_per_atom": 0, "cohesive_energy_eV_per_atom": 5.93, "band_gap_eV": 1.96, "gap_is_direct": false, "least_direct_gap_eV": 1.97, "density_g_per_cm3": 4.18, "volume_Å3_per_atom": 14.01, "magnetic_order": "antiferromagnetic", "kind_of_order_is_decided_in_this_method": true, "net_moment_μB_per_formula_unit": 0.0, "dimensions_of_bonding": 3, "is_polar": false, "nearest_neighbours_Å": {"Si–O": 1.61, "Cu–O": 1.93, "Ba–O": 2.68}, "neighbours": {"Ba": "10 O at 2.68 to 3.28 Å [2 more O at 3.69 Å]", "Cu": "4 O (2 at 1.93 and 2 at 1.95 Å) and 1 Cu at 2.67 Å [CuO₄ square]", "Si": "4 O (2 at 1.61 and 2 at 1.64 Å) [SiO₄ tetrahedron, angles 106 to 117°]", "O1": "1 Si at 1.61 Å, 1 Cu at 1.93 Å (Si–O–Cu 119°) and 2 Ba at 2.68 and 3.28 Å", "O2": "1 Si at 1.61 Å, 1 Cu at 1.95 Å (Si–O–Cu 118°) and 2 Ba at 2.78 and 3.13 Å", "O3": "2 Si at 1.64 Å (149° apart) and 1 Ba at 2.93 Å"}, "shortest_distances_of_other_pairs_Å": {"Cu–Si": 3.05, "Si–Si": 3.16, "Ba–Si": 3.68, "Ba–Cu": 3.74}, "lowest_mixture_of_other_formulas": [{"formula": "BaSi2O5", "space_group": "Pnma", "share_of_atoms": 0.8, "formation_energy_eV_per_atom": -3.175, "structure_is_from": "the Materials Project"}, {"formula": "CuO", "space_group": "C2/c", "share_of_atoms": 0.2, "formation_energy_eV_per_atom": -0.771, "structure_is_from": "the Materials Project"}], "energy_above_that_mixture_meV_per_atom": -1}, "measured": ["Measured at an unlisted temperature: a = 10.009 Å and c = 22.467 Å (Sparta and Roth, Acta Crystallographica B, 2004; COD 2102629). The relaxed volume is 0.4% smaller. In the measured cell, the relaxed fractional coordinates put every atom within 0.05 Å of its measured place.", "Measured: volume 14.07 Å³/atom (293 K, diffraction).", "Measured: volume 13.86 Å³/atom (diffraction)."], "structure": {"origin_choice": 2, "cell": {"a": 9.97, "c": 22.554}, "sites": [["Ba", "16e", 0.2363, 0, 0.25], ["Cu", "16d", 0, 0.25, 0.0659], ["Si", "32g", 0.0014, 0.0258, 0.8746], ["O", "32g", 0.0326, 0.0593, 0.0667], ["O", "32g", 0.0349, 0.058, 0.6847], ["O", "32g", 0.1268, 0.122, 0.3578]], "relaxed_in": "r²SCAN", "before_relaxation": {"source": "a measured one from the Crystallography Open Database", "space_group": "I4_1/acd", "origin_choice": 2, "cell": {"a": 10.009, "c": 22.467}, "sites": [["Ba", "16e", 0.2387, 0, 0.25], ["Cu", "16d", 0, 0.25, 0.0637], ["Si", "32g", 0.0011, 0.0255, 0.874], ["O", "32g", 0.0282, 0.0584, 0.0666], ["O", "32g", 0.0313, 0.0575, 0.6861], ["O", "32g", 0.1275, 0.1214, 0.3594]]}}, "notes_on_the_results": {"notes": ["Its formula gives only the ratio of its atoms. Judged by their distances, some form Si4O12 groups.", "Through its 10 O, Ba shares edges with 4 Ba, 4 Cu and 4 Si, and corners with 4 Si. Through its 4 O, Cu shares edges with 4 Ba, and corners with 4 Si. Through its 4 O, Si shares edges with 2 Ba, and corners with 2 Ba, 2 Cu and 2 Si (Si–O–Si 149°).", "Another structure of this formula, one from the Materials Project in space group I4/mmm, lies 7 meV per atom above the crystal.", "The relaxed crystal is itself among the listed phases, one from the Materials Project, and the Materials Project or the COD lists a sample in its space group.", "In rougher runs, whose k-points may differ, another magnetic order lies only 1.5 meV per Cu above the one that is given, and has a gap in r²SCAN that is about 0.3 eV narrower.", "The band gap is indirect, from a point near k = (0.47, 0.33, 0) to Γ. The least direct gap lies at a point near k = (0.4, 0, 0.89). Here k is in the reciprocal axes of the conventional cell.", "Without a U, the gap in r²SCAN of a compound with moments on an open d shell can be several times too narrow."]}, "run_times": {"relaxation_and_ground_state": ["The learned potential PET-MAD, first guess at the structure, which DFT may not use (80 atoms): 14 s on 4 vCPUs (Intel Xeon).", "r²SCAN single point, 30 runs (spin-polarised): from 16 s (80 atoms, 9 k-points, light settings) to 98 s (80 atoms, 32 k-points) on 16 vCPUs (AMD EPYC), summing to 16 min.", "r²SCAN single point (80 atoms, 9 k-points, light settings): 22 s on 4 vCPUs (AMD EPYC).", "r²SCAN relaxation (80 atoms, 9 k-points, spin-polarised, 5 steps): 26 s on 16 vCPUs (AMD EPYC).", "r²SCAN single point with band energies, 2 runs (80 atoms, 32 k-points, spin-polarised): 1.9 min (bands at 36 k-points) and 2.5 min (bands at 48 k-points) on 16 vCPUs (AMD EPYC).", "Together these used 5.6 vCPU-hours."]}}